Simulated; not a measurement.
{"material": "P-31c Ti₆O(0001) on P-3m1 Ti₂O(0001)", "family": "joints between two conductors", "design": {"substrate": "Ti2O", "film": "Ti6O", "fit": 1}, "method": "One abrupt interface between two stoichiometric slabs in vacuum, at 0 K, with the film strained to the substrate. Indices are on the axes of each space group's standard setting. Each crystal was relaxed beforehand in r²SCAN+rVV10 in VASP. The learned potential PET-MAD ranked its faces and endings, and with D3 chose the arrangement, and but for magnetic metals and some other magnets set the film's thinning and inner displacements and each slab's far face, which DFT holds as they are. r²SCAN+rVV10 in our DFT code (PAW, 480 eV, dipole correction) relaxed up to 6 Å on each side of the interface, and the same atoms of each slab alone, for up to three pairs of endings. The values are those of the pair with the highest work of separation less the cost of its two cuts, which is the potential's less what the bare slabs gain in DFT.", "check_against_measurements": {"summary": "The works were compared with published values for 30 pairs. The 6 pairs of solid elements, whose values rest on estimated surface energies, were 0.27 J/m² off (root mean square), but the 24 of a metal on a carbide, nitride or boride, mostly measured as liquid drops and then raised by 28% (the median by which the solid metals' calculated surface energies exceed their liquids' measured surface tensions), were 1.3 J/m² too high on average, and their differences hardly beat predicting none (1.15 against 1.26 J/m²). The work functions of 41 faces, nearly all of elements, were 0.31 eV off, and 0.11 eV too low on average. Works between other compounds, and the distance, are unchecked. About a fifth of the library was added after this comparison: most of its magnets, ordered alloys and semimetals, every crystal of over 24 atoms, and those with Pr, Nd or a noble gas.", "properties": {"work of separation": {"bar": "missed, with an error in a change of 1.18 J/m², against a bar of 0.45 and 1.44 for predicting no change", "least_change_taken_as_resolved": "1.45 J/m²"}, "contact potential": {"bar": "missed, with an error in a change of 0.41 eV, against a bar of 0.30 and 0.82 for predicting no change", "least_change_taken_as_resolved": "0.45 eV"}}}, "warnings": ["Nothing tests how far the two crystals would react in time, or whether this interface could be grown. Other faces, endings or oxygen contents can give very different values."], "substrate": {"formula": "Ti2O", "space_group": "P-3m1", "lattice_lengths_A": [2.948, 2.948, 4.814], "face": "(0001)", "cells_in_the_ending": 1, "outer_planes_before_relaxing": "O, Ti at 1.3 Å", "on_the_relaxed_bare_face": "each element's outermost atom lies at a depth of 0.0 Å for O and 0.9 Å for Ti", "bare_work_function_eV": 5.31}, "film": {"formula": "Ti6O", "space_group": "P-31c", "lattice_lengths_A": [5.097, 5.097, 9.437], "face": "(0001)", "cells_in_the_ending": 1, "outer_planes_before_relaxing": "Ti₃, Ti₃ at 2.2 Å", "on_the_relaxed_bare_face": "each element's outermost atom lies at a depth of 0.0 Å for Ti and 3.4 Å for O", "note": "The lattice lengths are the unstrained crystal's, and the bare levels the strained film's.", "bare_work_function_eV": 4.64}, "fit": "1 cell of Ti₆O(0001) on 3 of Ti₂O(0001), with [2-1-10] along [1-100], in 22.6 Å² and 48 atoms; the film is strained by +0.2% and +0.2% in the plane and +0.1% along its normal", "values": {"work_of_separation_J_per_m2": 4.9, "shortest_distance_across_A": 2.14, "contact_potential_eV": -0.67}, "standard_errors": {"work_of_separation_J_per_m2": 0.17, "contact_potential_eV": 0.3, "shortest_distance_across_A": 0.38}, "definitions": {"work_of_separation_J_per_m2": "The energy to part the interface into two relaxed slabs, with the film still strained.", "shortest_distance_across_A": "The shortest distance between an atom of the substrate and one of the film.", "contact_potential_eV": "The film's work function less the substrate's, on the bare faces that join.", "standard_errors": "Rough allowances for tied endings, a field in a slab, charge in r²SCAN's bands or a semimetal's gap on the k-mesh. They aren't statistical, and leave out the method's own error."}, "search": ["the learned potential PET-MAD, with D3's dispersion, relaxed 64 placings of 4 pairs of endings, and has a work of separation of 5.11 J/m² for this one", "Ti₂O ends, before relaxing and in one cell of its face, in O, Ti at 1.3 Å", "Ti₆O ends, before relaxing and in one cell of its face, in Ti₃, Ti₃ at 2.2 Å"], "other_endings": ["in the same DFT with Ti₂O ending in Ti, Ti at 2.2 Å and Ti₆O ending in O, Ti₃ at 1.2 Å, which ranks 0.25 J/m² behind: contact potential −0.61 eV and work of separation 4.70 J/m², with a bare work function of 4.71 eV for Ti₂O, a bare work function of 4.11 eV for Ti₆O and O–Ti nearest across (its joined cell's furthest atom, of Ti, moved 0.04 Å)", "in the same DFT with Ti₂O ending in Ti, Ti at 2.2 Å, which ranks 0.37 J/m² behind: contact potential −0.07 eV and work of separation 4.56 J/m², with a bare work function of 4.71 eV for Ti₂O and Ti–Ti nearest across (its joined cell's furthest atom, of Ti, moved 0.05 Å)", "another pair of endings ties with the first, in this ranking or in the potential's alone, so its values could have come first"], "bonding": "shortest distance across 2.14 Å (Ti–O, the film's atom first); contacts within 1.17 times their covalent radii and 0.7 Å of both atoms' shortest: Ti–O 39.9 per nm² at 2.14–2.15 Å", "structure": {"cell_A": [[0.0, 5.106, 0.0], [-4.422, -2.553, 0.0], [0.0, 0.0, 40.32]], "symbols": "Ti Ti O Ti Ti O Ti Ti O Ti Ti O Ti Ti O Ti Ti O Ti Ti O Ti Ti O Ti Ti O O Ti Ti Ti Ti Ti Ti O Ti Ti Ti Ti Ti Ti O Ti Ti Ti Ti Ti Ti", "substrate_atoms": 27, "positions_from_the_learned_potential_A": [[-2.95, 1.71, 6.66], [-1.48, 0.85, 8.88], [-2.95, 0.0, 10.15], [-2.95, 1.7, 11.45], [-1.47, 0.85, 13.68], [-2.95, 0.0, 14.96], [-2.95, 1.7, 16.25], [-1.48, 0.84, 18.48], [-2.95, -0.01, 19.77], [-0.0, 1.71, 6.66], [-2.95, -1.7, 8.88], [-0.0, 0.0, 10.15], [-0.0, 1.7, 11.45], [-2.95, -1.7, 13.68], [-4.42, -2.55, 14.96], [-4.42, -0.85, 16.25], [-2.95, 3.4, 18.48], [-0.0, 5.1, 19.77], [-1.47, -0.85, 6.66], [-0.0, 3.41, 8.88], [-1.48, 2.56, 10.15], [-1.48, -0.85, 11.45], [-0.0, 3.4, 13.68], [-1.47, 2.55, 14.96], [-1.47, 4.25, 16.25], [-0.0, 3.39, 18.48], [-1.48, 2.55, 19.77], [-2.95, -0.01, 33.66], [-1.53, 0.82, 32.66], [-2.95, -1.65, 32.66], [-4.38, 0.81, 32.66], [-1.47, 4.25, 30.43], [-0.0, 1.68, 30.43], [-2.97, 1.7, 30.44], [-0.01, 5.1, 29.22], [-0.01, 3.41, 27.98], [-2.97, 3.38, 27.98], [-1.46, 0.84, 27.99], [-2.95, 1.67, 25.73], [-4.41, -0.85, 25.73], [-1.5, -0.85, 25.73], [-2.95, -0.01, 24.51], [-1.5, 0.83, 23.29], [-2.96, -1.69, 23.29], [-4.41, 0.83, 23.29], [-1.47, 4.24, 21.04], [-0.0, 1.69, 21.04], [-2.95, 1.69, 21.04]], "relaxed_positions_A": [[-2.95, 1.71, 6.66], [-1.48, 0.85, 8.88], [-2.95, 0.0, 10.15], [-2.95, 1.7, 11.45], [-1.47, 0.85, 13.68], [-2.95, -0.0, 14.96], [-2.95, 1.7, 16.25], [-1.48, 0.85, 18.47], [-2.95, -0.0, 19.76], [-0.0, 1.71, 6.66], [-2.95, -1.7, 8.88], [-0.0, 0.0, 10.15], [-0.0, 1.7, 11.45], [-2.95, -1.7, 13.68], [-4.42, -2.55, 14.96], [-4.42, -0.85, 16.25], [-2.95, 3.4, 18.47], [-0.0, 5.1, 19.76], [-1.47, -0.85, 6.66], [-0.0, 3.41, 8.88], [-1.48, 2.56, 10.15], [-1.48, -0.85, 11.45], [0.0, 3.4, 13.68], [-1.47, 2.55, 14.96], [-1.47, 4.25, 16.25], [0.0, 3.4, 18.47], [-1.48, 2.55, 19.76], [-2.95, -0.0, 33.68], [-1.53, 0.82, 32.67], [-2.95, -1.65, 32.68], [-4.38, 0.82, 32.68], [-1.46, 4.25, 30.45], [-0.0, 1.68, 30.45], [-2.97, 1.71, 30.45], [-0.0, 5.1, 29.24], [-0.01, 3.42, 28.0], [-2.97, 3.39, 28.0], [-1.46, 0.84, 28.01], [-2.94, 1.68, 25.75], [-4.41, -0.85, 25.76], [-1.5, -0.85, 25.75], [-2.95, -0.0, 24.52], [-1.5, 0.84, 23.29], [-2.96, -1.68, 23.29], [-4.41, 0.83, 23.3], [-1.47, 4.25, 21.06], [-0.01, 1.7, 21.06], [-2.95, 1.7, 21.06]], "largest_force_eV_per_A": 0.018}, "run_times": ["structure search with the learned potential PET-MAD and D3 (48 atoms): 104 s on 16 vCPUs (Intel Xeon).", "r²SCAN+rVV10 relaxation of a slab in our DFT code, 7 runs (21 to 48 atoms): 37 to 125 s each on 16 vCPUs (AMD EPYC).", "r²SCAN+rVV10 single point of a slab in our DFT code, 7 runs (21 to 48 atoms): 27 to 129 s each on 16 vCPUs (AMD EPYC)."]}